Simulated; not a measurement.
{"formula": "Na3US4", "space_group": "Cmmm", "property": "Bader charges", "method": {"name": "r²SCAN, with Bader's analysis of the density", "program": "our DFT code", "known_error": "In our tests on over 100 crystals, our DFT code's and VASP's mean charges of an element differed by 0.01 e in the median, and by about 0.3 e at most, in perchlorates, where our DFT code's match a calculation with all the electrons."}, "notes": ["A Bader charge is not an oxidation state: in a salt it's usually smaller, and in an alloy it also counts how the atoms share the space.", "Our own script averages the atoms' charges, and gives any maximum of the density on a bond between two like atoms of a non-metal or metalloid to those atoms.", "The values leave out spin–orbit coupling.", "The remaining notes are on the crystal's structure and ground state.", "A partly filled 5f shell has several states in r²SCAN, and a calculation can end in one that is up to 0.1 eV per atom above the lowest, with another gap and another ranking of the magnetic orders.", "The ground state's moments on uranium are the spins alone, without the orbital moments that spin–orbit coupling brings. The real moments on uranium, and their order, may be quite different, or they may vanish.", "r²SCAN puts the filled 5f levels of uranium too high and the empty ones too low, so the real gap may be much wider than r²SCAN's.", "With spin–orbit coupling a gap in r²SCAN is usually too narrow, so it needn't be nearer the real one than the gap without.", "r²SCAN can choose the wrong magnetic order, or give one to a crystal that really has none."], "caution": "The crystal's structure or ground state is in some doubt; see the notes after the results.", "structure": {"cell": {"a": 8.026, "b": 11.157, "c": 4.047}, "sites": [["Na", "2a", 0, 0, 0], ["Na", "4f", 0.25, 0.25, 0.5], ["U", "2b", 0.5, 0, 0], ["S", "4h", 0.2749, 0, 0.5], ["S", "4i", 0, 0.2735, 0]], "relaxed_in": "r²SCAN", "starting_structure": "a calculated one, made by putting other elements into a structure from the Materials Project or the Crystallography Open Database and relaxing it with the learned potential PET-OMat"}, "values": {"mean_charges_e": {"Na": 0.86, "U": 2.18, "S": -1.19}, "mean_basin_volumes_Å3": {"Na": 9.3, "U": 18.6, "S": 33.7}}, "ground_state": {"method": "r²SCAN", "program": "our DFT code", "energy_above_hull_meV_per_atom": 27, "magnetic_order": "antiferromagnetic"}, "notes_on_the_results": {"notes": ["The remaining notes are on the crystal's structure and ground state.", "The crystal lies 27 meV per atom above another structure of this formula, one from Alexandria in space group P2/c."]}, "run_times": {"this_property": ["Our DFT code, r²SCAN single point with Bader charges (16 atoms, 128 k-points, spin-polarised): 15 s on 16 vCPUs (AMD EPYC)."]}}